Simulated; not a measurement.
{"property": "binding energies and charge levels of a defect pair", "host": "diamond", "formula": "C", "space_group": "Fd-3m", "defect": "Be on a site of C next to Ge on a site of C", "symbol": "Be_C–Ge_C", "method": "The defects' values and the gaps are calculated by DFT, and not measured. The main ones are the hybrid HSE06's, with r²SCAN's beside them where those were obtained. The program is the DFT code, a plane-wave PAW code, at 420 eV, with one mean-value k-point in each supercell. In every functional the cell is held at r²SCAN's lattice, and the host's sites and the distances between them are r²SCAN's. At each charge r²SCAN relaxed many starts in the small cell (sites, bonds made or broken, spins and random moves), and the best of those in the main cell. HSE06 then relaxed the best few at the charges that might be stable, with further starts where a carrier might settle on one atom. In the main cell the lowest states' energies add r²SCAN's change from that k-point to a 2×2×2 mesh. Charged cells have Kumagai and Oba's correction (Phys. Rev. B 89, 195205), by our own code, with the static permittivity. Band edges are the perfect crystal's in the same functional, a hybrid's from a coarse mesh plus r²SCAN's change to a fine one, and they aren't shifted to the measured gap. As a check of the size, r²SCAN's lowest structures were relaxed again in the large cell. There is no spin–orbit coupling, dispersion term or vibrational energy. Each run's spin is collinear and fixed. Open shells with no net spin were tried only on dangling bonds in a covalent crystal, or where some moments had turned over by themselves. Holes on separate anions were mostly tried only with parallel spins, so their net spin is undecided.", "known_error": "Against 60 measured levels of pairs, most of them in Si and none a deep one in an oxide, this method's HSE06 missed by 0.09 eV on average and by at most 0.42, so close levels or spins may be in the wrong order, and 14 of the 60 came out metastable or at or beyond a band's edge. Against 18 measured binding energies HSE06 missed by 0.21 eV on average and by at most 0.74, nearly always binding too strongly. Other functionals' values weren't checked against measurements. Levels in wide-gap oxides and nitrides are probably less sure, since they move with the share of exact exchange. The large cell moved about 95% of r²SCAN's levels and bindings by 0.09 eV or less, though it tends to move a layered host's further. Searching 61 defects again, with three times the random moves, found a lower state in HSE06 for 5 of them, by 0.2 to 0.5 eV, and at 7 of 183 stable charges.", "definitions": "The two parts are nearest neighbours of their kinds of site, and an interstitial lies beside its partner or on an atom beside it. A binding energy is the separate parts' energy less the pair's, so it's positive where they attract. At a fixed charge the parts share it in the cheapest way that their counted states allow, which may leave a hole (h⁺) or an electron (e⁻) to the crystal. At a given Fermi level each has its own stable charge, and electrons come and go at that level. A neutral defect is the lowest of its neutral state and its charged ones with their carriers given to the crystal, at the band's edge or self-trapped. Each charge has the lowest sites, shape and spin that were found for it, so a level may join states on unlike sites. Levels are thermodynamic. Stable charges, structures and unlabelled values are HSE06's. A level at or just beyond an edge is of a localised state, and may lie inside the real gap, above all where HSE06's is too narrow. Another functional's values are for the same charges, from its own valence band, and may lie outside its own gap. They're left out where no such state was obtained in it, or its lowest isn't counted. A state isn't counted if a carrier has over 30% of its weight spread on the far half of the atoms, so shallow, hydrogen-like levels are missing, and such a donor or acceptor shows as charged across the gap. Nor is one in which the host breaks down at an extreme charge, by joining its anions with more holes than the parts bring or by further atoms leaving their sites, though most that have a milder charge's shape do count, as do most pairs with v_O at +2. Such states weren't searched in full. A state's energy is its cell's less the perfect cell's, with its electrons exchanged at the valence band's top and no reservoir for its atoms. Its nearest atoms are in Å from its middle. An atom's moment is the spin in its share of the cell, which can be a neighbour's dangling bond's. A small v is a vacancy.", "notes_with_values_in_HSE06_unless_they_name_another_method": ["Some of these results are doubtful; see the notes after them."], "band_gap_eV": {"HSE06": 5.3, "r2SCAN": 4.36}, "binding_energies": {"at_fixed_charge": [{"reaction": "Be_C(0) + Ge_C(0) → Be_C–Ge_C(0)", "binding_eV": {"HSE06": 3.31, "r2SCAN": 2.97, "r2SCAN_in_the_large_cell": 2.96}}, {"reaction": "Be_C(-1) + Ge_C(0) → Be_C–Ge_C(-1)", "binding_eV": {"HSE06": 0.75, "r2SCAN": 0.63, "r2SCAN_in_the_large_cell": 0.62}}, {"reaction": "Be_C(-2) + Ge_C(0) → Be_C–Ge_C(-2)", "binding_eV": {"HSE06": -1.3, "r2SCAN": -1.34, "r2SCAN_in_the_large_cell": -1.33}}], "by_fermi_level_in_HSE06": [{"fermi_level": "the valence band's top", "reaction": "Be_C(+1) + Ge_C(0) + e⁻ → Be_C–Ge_C(0)", "binding_eV": {"HSE06": 3.22}}, {"fermi_level": "mid-gap", "reaction": "Be_C(-2) + Ge_C(0) → Be_C–Ge_C(0) + 2 e⁻", "binding_eV": {"HSE06": 1.31}}, {"fermi_level": "the conduction band's bottom", "reaction": "Be_C(-2) + Ge_C(0) → Be_C–Ge_C(-2)", "binding_eV": {"HSE06": -1.3}}], "between_neutral_defects_in_HSE06": {"binding_eV": {"HSE06": 3.31}, "with_their_carriers_in_the_crystal": []}, "further_apart_in_r2SCAN": {"charge": -2, "about": "Some pairings beyond nearest neighbours, on the nearest pair's kinds of site, each relaxed once at its spin, with no search. A negative energy means that it's bound more strongly.", "pairings": [{"sites_apart_Å": 2.52, "energy_above_the_nearest_pair_eV": {"r2SCAN": -1.67}}, {"sites_apart_Å": 2.95, "energy_above_the_nearest_pair_eV": {"r2SCAN": -1.65}}, {"sites_apart_Å": 3.56, "energy_above_the_nearest_pair_eV": {"r2SCAN": -1.39}}]}}, "stable_charges_in_HSE06": [0, -1, -2], "charge_transition_levels": [{"transition": "(0/-1)", "above_valence_band_eV": {"HSE06": 3.62, "r2SCAN": 3.07, "r2SCAN_in_the_large_cell": 3.07}, "below_conduction_band_in_HSE06_eV": 1.68}, {"transition": "(-1/-2)", "above_valence_band_eV": {"HSE06": 4.29, "r2SCAN": 3.78, "r2SCAN_in_the_large_cell": 3.8}, "below_conduction_band_in_HSE06_eV": 1.01}], "levels_at_or_just_beyond_an_edge_in_HSE06": [{"transition": "(+1/0)", "above_valence_band_eV": {"HSE06": -0.04, "r2SCAN": -0.22, "r2SCAN_in_the_large_cell": -0.15}, "below_conduction_band_in_HSE06_eV": 5.34}], "parts_alone": {"Be_C": {"stable_charges_in_HSE06": [1, 0, -1, -2], "charge_transition_levels": [{"transition": "(+1/0)", "above_valence_band_eV": {"HSE06": 0.09, "r2SCAN": -0.14, "r2SCAN_in_the_large_cell": -0.05}, "below_conduction_band_in_HSE06_eV": 5.21}, {"transition": "(0/-1)", "above_valence_band_eV": {"HSE06": 1.07, "r2SCAN": 0.73, "r2SCAN_in_the_large_cell": 0.73}, "below_conduction_band_in_HSE06_eV": 4.23}, {"transition": "(-1/-2)", "above_valence_band_eV": {"HSE06": 2.24, "r2SCAN": 1.82, "r2SCAN_in_the_large_cell": 1.84}, "below_conduction_band_in_HSE06_eV": 3.07}]}, "Ge_C": {"stable_charges_in_HSE06": [0], "charge_transition_levels": []}}, "states": [{"method": "HSE06, with r²SCAN's change to the finer mesh in its energy", "charge": 2, "stable_for_fermi_levels_eV": null, "net_spin_μB": 0, "structure": "One Be lies 0.89 Å from a 4-fold site of C, with 6 C at 1.62 to 1.90 Å and 1 Ge at 2.01 Å. One Ge lies 0.42 Å from a 4-fold site of C, with 6 C at 1.85 to 2.29 Å and 1 Be at 2.01 Å. Those two atoms are 2.01 Å apart.", "energy_eV": {"HSE06": -3877.06}, "of_which_Kumagai_Oba_correction_eV": 1.204}, {"method": "HSE06, with r²SCAN's change to the finer mesh in its energy", "charge": 1, "stable_for_fermi_levels_eV": null, "net_spin_μB": 1, "structure": "One Ge lies 0.38 Å from a 4-fold site of C, with 6 C at 1.84 to 2.31 Å and 1 Be at 2.00 Å. One Be lies 0.84 Å from a 4-fold site of C, with 6 C at 1.62 to 1.92 Å and 1 Ge at 2.00 Å. Those two atoms are 2.00 Å apart. Its largest moments, in μB, are 0.10 on C, 0.10 on C, 0.10 on C and 0.10 on C.", "energy_eV": {"HSE06": -3877.692}, "of_which_Kumagai_Oba_correction_eV": 0.375}, {"method": "HSE06, with r²SCAN's change to the finer mesh in its energy", "charge": 0, "stable_for_fermi_levels_eV": [0.0, 3.62], "net_spin_μB": 0, "structure": "One Ge lies 0.33 Å from a 4-fold site of C, with 6 C at 1.84 to 2.33 Å and 1 Be at 1.99 Å. One Be lies 0.77 Å from a 4-fold site of C, with 6 C at 1.62 to 1.97 Å and 1 Ge at 1.99 Å. Those two atoms are 1.99 Å apart.", "energy_eV": {"HSE06": -3877.732}, "of_which_Kumagai_Oba_correction_eV": 0, "nearest_atoms": ["Ge -0.57 0.57 -0.57", "Be 0.57 -0.57 0.57", "C -0.90 -1.06 1.06", "C 1.06 0.90 1.06", "C 1.06 -1.06 -0.90", "C -1.73 -0.27 -1.73", "C 0.27 1.73 -1.73", "C -1.73 1.73 0.27", "C 1.92 -0.10 1.92", "C 0.10 -1.92 1.92", "C 1.92 -1.92 0.10"]}, {"method": "HSE06, with r²SCAN's change to the finer mesh in its energy", "charge": -1, "stable_for_fermi_levels_eV": [3.62, 4.29], "net_spin_μB": 1, "structure": "One Ge lies on a 4-fold site of C, with 3 C at 1.80 Å and 1 Be at 1.88 Å. One Be lies 0.49 Å from a 4-fold site of C, with 3 C at 1.61 Å and 1 Ge at 1.88 Å. Those two atoms are 1.88 Å apart. Its largest moments, in μB, are 0.27 on Ge and 0.21 on Be.", "energy_eV": {"HSE06": -3874.108}, "of_which_Kumagai_Oba_correction_eV": 0.191, "nearest_atoms": ["Ge -0.54 0.54 -0.54", "Be 0.54 -0.54 0.54", "C -0.74 -1.23 1.23", "C 1.23 0.74 1.23", "C 1.23 -1.23 -0.74", "C -1.63 -0.40 -1.63", "C 0.40 1.63 -1.63", "C -1.63 1.63 0.40"]}, {"method": "HSE06, with r²SCAN's change to the finer mesh in its energy", "charge": -2, "stable_for_fermi_levels_eV": [4.29, 5.3], "net_spin_μB": 0, "structure": "One Be lies 0.35 Å from a 4-fold site of C, with 3 C at 1.61 Å and 1 Ge at 1.81 Å. One Ge lies on a 4-fold site of C, with 3 C at 1.79 to 1.80 Å and 1 Be at 1.81 Å. Those two atoms are 1.81 Å apart.", "energy_eV": {"HSE06": -3869.818}, "of_which_Kumagai_Oba_correction_eV": 1.003, "nearest_atoms": ["Be 0.52 -0.52 0.52", "Ge -0.52 0.52 -0.52", "C -0.64 -1.31 1.31", "C 1.31 0.64 1.31", "C 1.31 -1.31 -0.64", "C 0.44 1.59 -1.59", "C -1.59 -0.44 -1.59", "C -1.59 1.59 0.44"]}], "search": {"charges_tried": [-4, -3, -2, -1, 0, 1, 2, 3, 4], "r2SCAN_relaxations_in_the_small_cell": 350, "r2SCAN_relaxations_in_the_main_cell": 17, "HSE06_relaxations": 9}, "host_crystal": {"lattice": "relaxed in r²SCAN", "primitive_cell_Å": ["0.0000 1.7800 -1.7800", "-1.7800 -1.7800 0.0000", "0.0000 1.7800 1.7800"], "atoms_Å": ["C -1.3350 0.4450 -1.3350", "C -0.4450 1.3350 1.3350"], "static_permittivity_in_r2SCAN_xx_yy_zz": [5.8, 5.8, 5.8], "supercells": {"small": {"atoms": 96, "nearest_image_Å": 8.7}, "main": {"atoms": 216, "nearest_image_Å": 10.7, "matrix": [[-3, 0, 3], [-3, 0, -3], [-3, -6, -3]], "k_point": [0.23, -0.23, -0.25]}, "large": {"atoms": 512, "nearest_image_Å": 14.2}}}, "notes_on_the_results": {"notes_with_values_in_HSE06_unless_they_name_another_method": ["Be_C(0) has another spin within 0.1 eV, so its spin is undecided."]}, "run_times": ["search of many r²SCAN relaxations, four at a time, in the small cell, 12 runs (96 atoms): 288 to 688 s each on 16 vCPUs (AMD EPYC).", "r²SCAN relaxation, in the main cell, 21 runs: 29 to 107 s each on 8 vCPUs (AMD EPYC, Intel Xeon).", "HSE06 band edges, in the primitive cell (2 atoms): 8 s on 32 vCPUs (AMD EPYC).", "r²SCAN band edges, in the primitive cell, 2 runs (2 atoms): 6 to 27 s each on 32 vCPUs (AMD EPYC).", "HSE06 relaxation, in the main cell, 10 runs: 4 to 11 s each on one H100.", "r²SCAN single point, in the main cell on 2×2×2 k-points, 18 runs: 33 to 106 s each on 16 vCPUs (AMD EPYC, Intel Xeon).", "r²SCAN single point, in the main cell, 7 runs: 22 to 56 s each on 8 vCPUs (AMD EPYC).", "r²SCAN relaxation, in the large cell: 44 s on 32 vCPUs (AMD EPYC).", "r²SCAN relaxation, in the large cell, 4 runs: 5 to 9 s each on one H100."]}